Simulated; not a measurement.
{"formula": "Ca3SiO4Cl2", "space_group": "P2_1/c", "property": "band gap", "method": {"name": "HSE06, without phonons or spin–orbit coupling, but for the values that name the coupling", "program": "dft"}, "notes": ["Coordinates of k are in the reciprocal axes of the conventional cell."], "structure": {"cell": {"a": 9.806, "b": 6.716, "c": 10.853, "beta": 105.72}, "sites": [["Ca", "4e", 0.0732, 0.2179, 0.388], ["Ca", "4e", 0.3038, 0.7412, 0.4548], ["Ca", "4e", 0.4198, 0.0422, 0.7282], ["Si", "4e", 0.3805, 0.2498, 0.4699], ["O", "4e", 0.2664, 0.0833, 0.8939], ["O", "4e", 0.2793, 0.0695, 0.4957], ["O", "4e", 0.4842, 0.1975, 0.3799], ["O", "4e", 0.4849, 0.1878, 0.1086], ["Cl", "4e", 0.0087, 0.203, 0.6243], ["Cl", "4e", 0.2173, 0.6767, 0.6826]], "relaxed_in": "r²SCAN", "starting_structure": "a measured one from the Crystallography Open Database"}, "values": {"band_gap_eV": 6.08, "gap_type": "direct", "valence_top_at": "Γ", "conduction_bottom_at": "Γ", "least_direct_gap_eV": 6.08, "band_gap_with_spin_orbit_eV": 6.08}, "ground_state": {"method": "r²SCAN", "program": "dft", "energy_above_hull_meV_per_atom": 0, "band_gap_eV": 5.12, "magnetic_order": "none"}, "notes_on_the_results": {"notes": ["The valence bands are as high at the zone-boundary point k = (0.5, 0, 0), to within 0.01 eV.", "Spin–orbit coupling doesn't change the gap in r²SCAN on this structure, and so is taken not to change HSE06's."], "on_the_method": {"known_error": "In our tests on 19 crystals other than halides to which it gave over 6 eV, HSE06 missed the measured gap, mostly an edge of absorption, by 0.65 eV on average, and was usually too narrow."}}, "run_times": {"this_property": ["HSE06 single point with band energies (40 atoms, 12 k-points, bands at 6 k-points): 48 s on 32 vCPUs (AMD EPYC).", "r²SCAN+SOC single point with band energies (40 atoms, 18 k-points, with a search for the band edges over many further k-points): 43 s on 16 vCPUs (AMD EPYC).", "Together these used 37 vCPU-minutes.", "Of these, the runs added for a study of the band edges with spin–orbit coupling (methods run: r²SCAN+SOC) used 11 vCPU-minutes.", "A calculation may also rest on runs that weren't added for it."]}}